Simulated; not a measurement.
{"formula": "BaIrO2", "space_group": "Cmcm", "property": "Bader charges", "method": {"name": "r²SCAN, with Bader's analysis of the density", "program": "our DFT code", "known_error": "In our tests on over 100 crystals, our DFT code's and VASP's mean charges of an element differed by 0.01 e in the median, and by about 0.3 e at most, in perchlorates, where our DFT code's match a calculation with all the electrons."}, "notes": ["A Bader charge is not an oxidation state: in a salt it's usually smaller, and in an alloy it also counts how the atoms share the space.", "Our own script averages the atoms' charges, and gives any maximum of the density on a bond between two like atoms of a non-metal or metalloid to those atoms.", "Electrons between the atoms, as in an electride, count as an atom's unless the density has a maximum there.", "The values leave out spin–orbit coupling.", "The remaining notes are on the crystal's structure and ground state.", "Without a U, r²SCAN can turn an insulating oxide or halide with moments into a metal.", "r²SCAN can give a metal moments that are too large, or that the real one lacks, and can choose the wrong order."], "caution": "The crystal's structure or ground state is in some doubt; see the notes after the results.", "structure": {"cell": {"a": 5.687, "b": 9.411, "c": 5.165}, "sites": [["Ba", "4c", 0, 0.3473, 0.25], ["Ir", "4a", 0, 0, 0], ["O", "8g", 0.2291, 0.0921, 0.25]], "relaxed_in": "r²SCAN", "starting_structure": "a calculated one from the Alexandria database"}, "values": {"mean_charges_e": {"Ba": 1.56, "Ir": 0.7, "O": -1.13}, "mean_basin_volumes_Å3": {"Ba": 24.1, "Ir": 19.2, "O": 12.9}}, "ground_state": {"method": "r²SCAN", "program": "our DFT code", "energy_above_hull_meV_per_atom": 112, "magnetic_order": "antiferromagnetic", "kind_of_order_is_decided_in_this_method": false}, "notes_on_the_results": {"notes": ["The remaining notes are on the crystal's structure and ground state.", "The magnetic order is undecided, since the lowest states are too close to rank with confidence.", "Spin–orbit coupling takes the ground state's density of states at the Fermi level from 0.23 to 0.35 per eV per atom.", "Spin–orbit coupling takes the ground state's largest spin moment from 0.23 to 0.15 μB."]}, "run_times": {"this_property": ["Our DFT code, r²SCAN single point with Bader charges (32 atoms, 288 k-points, spin-polarised): 5.1 min on 16 vCPUs (AMD EPYC)."]}}